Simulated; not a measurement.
{"formula": "Pd9PtAu2", "space_group": "P4/mmm", "property": "orbital make-up of the electronic states", "method": {"name": "r²SCAN, with Löwdin's projections of the states", "program": "our DFT code", "known_error": "In our tests on 61 crystals, our DFT code and VASP agreed within 0.05 eV on a centre and 1 point on a share nine times in ten, but another choice of orbitals often changes a share by 10 to 60% of itself, and typically moves a centre by 0.1 eV, or by 0.3 for an early metal's d and 0.7 for a metal's p."}, "notes": ["Our DFT code projects the states on free atoms' orbitals, made orthogonal by Löwdin's method, and our own script averages over energy, so counts and shares are approximate.", "A shell's centre is the mean energy of the middle 80% of its filled states, over all its element's atoms, and its marks are the means around their 10% and 90% points. Its count includes its share of the bonds, so a formally empty shell has one too.", "Energies are from the Fermi level, and states are counted down to −12 eV. A shell may have gaps between its marks, so its centre is a mean and needn't be a level. Weight in a distant band can pull a mark far out, and the centre too.", "Densities of states are of both spins, and are converged to about 5%, except beside narrow peaks and in dips. Those at the Fermi level are averaged over about 0.1 eV, so beside a steep edge they take in its tail.", "The rest of the states lies in shells that aren't named, such as most elements' outer s, or in no orbital, as between the atoms. Most metals' empty p shells aren't projected on, so their neighbours' counts and shares take in part of that weight.", "These states are calculated without spin–orbit coupling, which would split Au 5d and Pt 5d.", "The remaining notes are on the crystal's structure and ground state.", "The magnetic orders were compared without spin–orbit coupling, which is strong on Pt, and can change which is lowest."], "caution": "The crystal's structure or ground state is in some doubt; see the notes after the results.", "values": {"filled_shells": {"Pd 4d": {"electrons_per_atom": 9.3, "centre_eV": -2.41, "lower_mark_eV": -4.8, "upper_mark_eV": -0.5}, "Pt 5d": {"electrons_per_atom": 8.9, "centre_eV": -2.96, "lower_mark_eV": -5.0, "upper_mark_eV": -0.5}, "Au 5d": {"electrons_per_atom": 9.7, "centre_eV": -4.02, "lower_mark_eV": -5.4, "upper_mark_eV": -1.2}}, "states_at_the_fermi_level_per_eV_per_atom": 1.26, "mean_states_per_eV_per_atom_in_ranges_from_the_fermi_level": {"−1.5 to 0 eV": 1.8, "−0.3 to 0 eV": 1.69, "0 to 0.3 eV": 0.93, "0 to 1.5 eV": 0.41}, "shares_at_the_fermi_level_percent": {"Pd 4d": 80, "Pt 5d": 10, "Au 5d": 4, "the rest": 6}, "states_at_the_fermi_level_per_eV_per_atom_of_its_element": {"Pd 4d": 1.35, "Pt 5d": 1.48, "Au 5d": 0.3}}, "structure": {"cell": {"a": 3.948, "c": 11.845}, "sites": [["Pd", "1a", 0, 0, 0], ["Pd", "2e", 0, 0.5, 0.5], ["Pd", "2g", 0, 0, 0.3317], ["Pd", "4i", 0, 0.5, 0.1629], ["Pt", "1c", 0.5, 0.5, 0], ["Au", "2h", 0.5, 0.5, 0.3316]], "relaxed_in": "r²SCAN", "starting_structure": "a calculated one from the Alexandria database"}, "ground_state": {"method": "r²SCAN", "program": "our DFT code", "energy_above_hull_meV_per_atom": 6, "magnetic_order": "ferromagnetic"}, "notes_on_the_results": {"notes": ["Within 1.5 eV of the Fermi level the density of states, per eV and atom and averaged over about 0.1 eV, is highest (2.16) at −0.40 eV. Within 1.5 eV of the Fermi level it is lowest (0.20) at +0.75 eV.", "The remaining notes are on the crystal's structure and ground state.", "DFT often gives a metal weak moments that the real one lacks, so this one's may not be real."]}, "run_times": {"this_property": ["Our DFT code, r²SCAN single point with density of states (12 atoms, 243 k-points, 1,734-point k-mesh for the density of states, spin-polarised): 52 s on 16 vCPUs (AMD EPYC)."]}}